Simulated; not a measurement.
{"formula": "Ag2CdSnSeS3", "space_group": "Cm", "property": "Seebeck coefficient against doping and temperature", "of": {"carriers": "holes"}, "method": {"name": "Boltzmann equation at a constant relaxation time, on r²SCAN's bands with spin–orbit coupling and without rVV10", "program": "The DFT code and BoltzTraP2 26.3.1", "known_error": "In our tests on 18 doped crystals with gaps under 1 eV in r²SCAN, it missed 76 measured coefficients by 24 μV/K in the median, and nine in ten by under 100."}, "notes": ["BoltzTraP2 interpolated the bands from 331 k-points that symmetry leaves distinct, and misses further points near the edges by about 1 meV.", "The undoped values hang on the gap, and the coefficient above all on the assumption that electrons and holes have the same relaxation time. At 300 K they hold only for a perfect crystal, since a real one's defects can outnumber so few carriers. At 300 K the coefficient can be tens of μV/K off, since the sums count no state over 18 kT from the Fermi level.", "Each mass is that of one parabolic band with as many holes and the same conductivity or Seebeck coefficient. Those are of the holes alone, and count the undoped crystal's own among them.", "The values without an axis are for grains of all orientations side by side. In so low a symmetry the axes are the conductivity's principal ones, which are found anew at each doping and temperature.", "While one sign of carrier conducts, the coefficient depends on how the relaxation time changes with energy, and not on its length. The second set of values has scattering in proportion to the density of states, which in doped crystals missed measurements by more, nearly always falling short, and sometimes had the wrong sign.", "Doping only moves the Fermi level in the static crystal's bands, which is crude at 10²¹ per cm³. Phonon drag and polarons are left out, and whether the crystal can be so doped or so heated isn't calculated.", "The remaining notes are on the crystal's structure and ground state.", "r²SCAN+rVV10 puts Cu's and Ag's filled d levels too high, so such a compound's gap is typically 0.6 to 1.1 eV too narrow, and can close."], "caution": "Some of these results are doubtful; see the notes after them.", "values": {"net_doping_per_cm3": [1e+18, 1e+19, 1e+20, 1e+21], "seebeck_coefficient_microvolt_per_K": {"300 K": [522, 328, 166, 81], "600 K": [505, 470, 285, 137], "900 K": [-149, 366, 349, 175]}, "seebeck_coefficient_with_scattering_by_density_of_states_microvolt_per_K": {"300 K": [435, 241, 79, 17], "600 K": [-419, 288, 172, 55], "900 K": [-280, -338, 147, 94]}, "seebeck_coefficient_by_axis_microvolt_per_K": {"best conducting": {"300 K": [507, 313, 152, 84], "600 K": [561, 459, 275, 132], "900 K": [-44, 422, 338, 164]}, "second": {"300 K": [536, 342, 171, 71], "600 K": [471, 467, 280, 132], "900 K": [-231, 322, 345, 181]}, "third": {"300 K": [612, 416, 231, 84], "600 K": [360, 522, 330, 157], "900 K": [-197, 272, 387, 199]}}, "conductivity_over_relaxation_time_1e18_per_ohm_m_s": {"300 K": [0.038, 0.38, 3.3, 24], "600 K": [0.033, 0.28, 2.7, 22], "900 K": [0.26, 0.29, 2.3, 20]}, "conductivity_over_relaxation_time_by_axis_1e18_per_ohm_m_s": {"best conducting": {"300 K": [0.079, 0.77, 6.2, 42], "600 K": [0.057, 0.52, 4.9, 38], "900 K": [0.31, 0.47, 3.9, 34]}, "second": {"300 K": [0.027, 0.27, 2.5, 18], "600 K": [0.025, 0.21, 2.0, 16], "900 K": [0.26, 0.22, 1.6, 14]}, "third": {"300 K": [0.0089, 0.091, 1.1, 13], "600 K": [0.016, 0.12, 1.2, 12], "900 K": [0.23, 0.18, 1.2, 12]}}, "undoped_seebeck_coefficient_microvolt_per_K": {"300 K": -594, "600 K": -307, "900 K": -204}, "undoped_seebeck_coefficient_with_scattering_by_density_of_states_microvolt_per_K": {"300 K": -852, "600 K": -410, "900 K": -259}, "undoped_seebeck_coefficient_by_axis_microvolt_per_K": {"best conducting": {"300 K": -356, "600 K": -197, "900 K": -127}, "second": {"300 K": -842, "600 K": -401, "900 K": -259}, "third": {"300 K": -655, "600 K": -341, "900 K": -237}}, "undoped_conductivity_over_relaxation_time_1e18_per_ohm_m_s": {"300 K": 6.9e-05, "600 K": 0.032, "900 K": 0.32}, "undoped_conductivity_over_relaxation_time_by_axis_1e18_per_ohm_m_s": {"best conducting": {"300 K": 8.3e-05, "600 K": 0.036, "900 K": 0.35}, "second": {"300 K": 6.5e-05, "600 K": 0.031, "900 K": 0.32}, "third": {"300 K": 5.9e-05, "600 K": 0.028, "900 K": 0.28}}, "undoped_carriers_of_each_sign_per_cm3": {"300 K": 270000000000000.0, "600 K": 1.5e+17, "900 K": 1.7e+18}, "fermi_level_below_the_valence_band_top_eV": {"300 K": [-0.09, -0.03, 0.05, 0.18], "600 K": [-0.26, -0.14, -0.01, 0.15], "900 K": [-0.39, -0.28, -0.1, 0.11]}, "conductivity_mass_in_electron_masses": {"300 K": [0.73, 0.75, 0.86, 1.2], "600 K": [1.0, 1.0, 1.0, 1.3], "900 K": [1.2, 1.2, 1.2, 1.4]}, "seebeck_mass_in_electron_masses": {"300 K": [1.2, 1.3, 1.5, 2.8], "600 K": [1.9, 2.0, 2.1, 2.7], "900 K": [2.3, 2.3, 2.4, 2.6]}, "highest_power_factor_over_relaxation_time_1e10_W_per_m_K2_s": {"300 K": 16, "600 K": 41, "900 K": 61}, "doping_at_that_power_factor_per_cm3": {"300 K": 1e+21, "600 K": 1e+21, "900 K": 1e+21}, "seebeck_coefficient_at_that_power_factor_microvolt_per_K": {"300 K": 81, "600 K": 137, "900 K": 175}, "with_a_coefficient_of_at_least_100_microvolt_per_K": {"highest_power_factor_over_relaxation_time_1e10_W_per_m_K2_s": {"300 K": 13}, "doping_at_that_power_factor_per_cm3": {"300 K": 5e+20}, "seebeck_coefficient_at_that_power_factor_microvolt_per_K": {"300 K": 100}}, "gap_of_these_bands_eV": 0.52}, "structure": {"cell": {"a": 8.214, "b": 8.092, "c": 7.252, "beta": 124.16}, "sites": [["Ag", "4b", 0, 0.2295, 0], ["Cd", "2a", 0.4849, 0, 0.481], ["Sn", "2a", 0.9853, 0, 0.4856], ["Se", "2a", 0.3576, 0, 0.7452], ["S", "2a", 0.8603, 0, 0.7182], ["S", "4b", 0.3681, 0.261, 0.2417]], "relaxed_in": "r²SCAN+rVV10", "starting_structure": "a calculated one from the Open Quantum Materials Database"}, "ground_state": {"method": "r²SCAN+rVV10", "program": "dft", "energy_above_hull_meV_per_atom": 23, "magnetic_order": "none"}, "notes_on_the_results": {"notes": ["The undoped crystal's own electrons and holes change the coefficient by 10 μV/K or more up to 10¹⁸ per cm³ at 600 K and up to 10¹⁹ at 900 K, and the second set's often at heavier doping and lower temperature too. Those values, of which some even have their sign reversed, hang on the gap, and on giving electrons and holes the same relaxation time. r²SCAN usually makes a gap too narrow. HSE06 gives these bands a gap of 1.14 eV.", "The bands have a gap of 0.52 eV, against a gap of 0.52 eV without spin–orbit coupling.", "Within 0.3 eV of their top, the valence bands have maxima at Γ (one valley) and at Γ (one valley, 0.06 eV lower).", "The highest power factor is sought among the dopings of 10¹⁷ to 10²¹ per cm³ that give the coefficient the carriers' own sign, and leave the Fermi level within 0.5 eV of the gap. At 300, 600 and 900 K it is still rising at one of those limits. At 300 K its coefficient is under 100 μV/K in size, so the carriers' own conduction of heat would leave a poor thermoelectric."]}, "run_times": {"this_property": ["r²SCAN single point, 2 runs (8 atoms): 11 s (60 k-points) and 22 s (180 k-points) on 4 vCPUs (AMD EPYC).", "r²SCAN single point with band energies (8 atoms, 128 k-points, bands at 172 k-points): 14 s on 16 vCPUs (AMD EPYC).", "r²SCAN single point with band energies (8 atoms, 128 k-points, bands at 5 k-points): 18 s on 4 vCPUs (AMD EPYC).", "r²SCAN+SOC single point with band energies, 4 runs (8 atoms, 100 k-points): from 23 s (bands at 29 k-points) to 50 s (bands at 166 k-points) on 16 vCPUs (AMD EPYC), summing to 2.5 min.", "BoltzTraP2, band interpolation and Boltzmann transport (8 atoms, 10 bands, 331 irreducible k-points): 17 s on 4 vCPUs (AMD EPYC).", "BoltzTraP2, band interpolation and search for valleys (8 atoms, 10 bands, 331 irreducible k-points): 14 s on 4 vCPUs (AMD EPYC).", "Together these used 49 vCPU-minutes."]}}